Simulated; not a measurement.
{"formula": "Ba2CoTaO6", "space_group": "Immm", "property": "Bader charges", "method": {"name": "r²SCAN+U (U = 2.3 eV on Co), with Bader's analysis of the density", "program": "our DFT code", "known_error": "In our tests on over 100 crystals, our DFT code's and VASP's mean charges of an element differed by 0.01 e in the median, and by about 0.3 e at most, in perchlorates, where our DFT code's match a calculation with all the electrons."}, "notes": ["A Bader charge is not an oxidation state: in a salt it's usually smaller, and in an alloy it also counts how the atoms share the space.", "Our own script averages the atoms' charges, and gives any maximum of the density on a bond between two like atoms of a non-metal or metalloid to those atoms.", "The values leave out spin–orbit coupling.", "The remaining notes are on the crystal's structure and ground state.", "In our tests on oxides, the gap in r²SCAN with a U missed measured ones by 0.5 eV on average, and was about as often too wide as too narrow.", "r²SCAN+U can choose the wrong magnetic order, or give one to a crystal that really has none.", "With a U, an order of the d orbitals can distort a crystal far more than it really does."], "caution": "The crystal's structure or ground state is in some doubt; see the notes after the results.", "values": {"mean_charges_e": {"Ba": 1.59, "Co": 1.76, "Ta": 2.94, "O": -1.31}, "mean_basin_volumes_Å3": {"Ba": 20.7, "Co": 7.8, "Ta": 8.9, "O": 12.4}}, "structure": {"cell": {"a": 5.661, "b": 5.711, "c": 8.184}, "sites": [["Ba", "4i", 0, 0, 0.2491], ["Co", "2b", 0, 0.5, 0.5], ["Ta", "2d", 0.5, 0, 0.5], ["O", "4j", 0.5, 0, 0.257], ["O", "8n", 0.25, 0.2524, 0]], "relaxed_in": "r²SCAN+U (U = 2.3 eV on Co)", "starting_structure": "a calculated one from the Open Quantum Materials Database"}, "ground_state": {"method": "r²SCAN+U", "program": "our DFT code", "energy_above_hull_meV_per_atom": 32, "magnetic_order": "antiferromagnetic", "kind_of_order_is_decided_in_this_method": false}, "notes_on_the_results": {"notes": ["The remaining notes are on the crystal's structure and ground state.", "The crystal's structure is within 0.1 Å of space group I4/mmm.", "The crystal's relaxation began in space group I4/mmm with 10 atoms in the primitive cell, and didn't keep that symmetry.", "The crystal lies 32 meV per atom above another structure of this formula, one built by analogy with a form of Ba₂CrTaO₆, in space group P6_3/mmc."]}, "run_times": {"this_property": ["Our DFT code, r²SCAN+U single point with Bader charges (20 atoms, 160 k-points, spin-polarised): 33 s on 16 vCPUs (AMD EPYC)."]}}